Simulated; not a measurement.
{"formula": "Rh2(SO4)3", "space_group": "R-3", "property": "vacancy", "of": {"defect": "O vacancy", "site": ["O", "18f", 0.0963, 0.5279, 0.3701], "charge": 0}, "method": {"name": "r²SCAN supercell, relaxed in a fixed cell", "program": "dft", "known_error": "In 25 pure metals the vacancy's energy was 0.3 eV from the measured one on average and up to 1.1 eV off, and O's in twelve oxides 0.8 eV and up to 1.9; no alloy or metallic compound was checked, and of magnetic compounds only two oxides, whose O vacancies were 0.3 and 0.9 eV too high."}, "notes": ["It is in a supercell of 136 atoms that repeats every 11.9 Å.", "In the compound the chemical potential of O is at most its element's, and wherever it is lower, the vacancy costs less by as much.", "Only the neutral defect was calculated, though in a crystal with a gap a charged one may cost less.", "An element's sites are numbered in the order in which the structure lists them.", "The remaining notes are on the crystal's structure and ground state.", "In our tests on compounds of Rh, Ir, Pd, Pt or Au with oxygen or a halogen, the gap in r²SCAN was typically 30 to 50% narrower than HSE06's, which may itself be too wide."], "structure": {"cell": {"a": 8.128, "c": 22.187}, "sites": [["Rh", "6c", 0, 0, 0.1432], ["Rh", "6c", 0, 0, 0.346], ["S", "18f", 0.0021, 0.2933, 0.7495], ["O", "18f", 0.0021, 0.7873, 0.1909], ["O", "18f", 0.0529, 0.2163, 0.0869], ["O", "18f", 0.0976, 0.2357, 0.3999], ["O", "18f", 0.0963, 0.5279, 0.3701]], "relaxed_in": "r²SCAN", "starting_structure": "a calculated one from the Materials Cloud three-dimensional crystals database, as copied in the data set Massive Atomic Diversity"}, "values": {"formation_energy_with_its_atom_put_in_its_element_eV": 2.35, "the_same_with_no_atom_moved_eV": 3.32, "element_as": "O₂ molecules", "change_of_net_moment_muB": 0.0}, "ground_state": {"method": "r²SCAN", "program": "dft", "energy_above_hull_meV_per_atom": 0, "magnetic_order": "none"}, "notes_on_the_results": {"notes": ["Of the sites that DFT relaxed, the cheapest is O4.", "Relaxing moves the nearest atom, S, by 0.34 Å inwards. The distances that shorten by 0.4 Å or more, to under 3.6 Å, are 1 Rh–S from 3.18 to 2.34 Å, 1 O–Rh from 3.51 to 3.07 Å, 1 O–Rh from 3.85 to 3.15 Å, 1 O–Rh from 4.32 to 3.35 Å, 1 O–S from 3.99 to 3.33 Å, 1 O–O from 4.01 to 3.29 Å and 1 more, which may include new bonds. One further O atom moves by 0.7 Å.", "The crystal's gap in r²SCAN is 1.98 eV, and the vacancy leaves 2.0 empty states in it, about 1.5 eV above the valence band. Its filled levels lie in the valence band or near it, so any electrons that it frees lie that low, which doesn't rule out a deep donor.", "A learned potential (PET-OMat) gave DFT its first guesses, and found no other low minimum by pushing the atoms around this vacancy. From the undistorted crystal, DFT reached the same energy. Also relaxed: O2, 0.14 eV higher (its largest move is O's 0.85 Å and its shortest new contact is Rh–S at 2.41 Å); O1, 0.36 eV higher (its largest move is O's 0.56 Å and its shortest new contact is Rh–S at 2.58 Å); O3, 0.49 eV higher (its largest move is O's 0.56 Å and its shortest new contact is Rh–S at 2.71 Å)."]}, "run_times": {"this_property": ["The learned potential PET-OMat, relaxations of a supercell with a vacancy (135 atoms, 4 defect positions): 3.3 min on 16 vCPUs (Intel Xeon).", "r²SCAN relaxation in a fixed cell, 9 runs (4 k-points): from 46 s (135 atoms, 6 steps) to 1.9 min (135 atoms, 9 steps) on 16 vCPUs (Intel Xeon), summing to 12 min.", "r²SCAN single point, 23 runs: from 10 s (34 atoms, 108 k-points) to 7.4 min (135 atoms, 3×3×3 k-mesh) on 16 vCPUs (Intel Xeon), summing to 28 min.", "r²SCAN single point (34 atoms, 16 k-points): 9 s on 4 vCPUs (Intel Xeon).", "Together these used 12 vCPU-hours.", "Its runs, timed or not, include those on the perfect crystal, but not any shared ones behind its element's energy."]}}